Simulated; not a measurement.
{"material": "amorphous Hf₂Si₂O₅N₂", "defect": "interstitial N", "method": "These results are calculated by density functional theory, in the hybrid HSE06 unless a key names another functional. The film is modelled by 6 periodic cells, with no surface, which were chosen from 12 for a low energy, a wide gap and few dangling bonds. First the learned potential PET-MAD-S 1.6 quenched them from the melt at about 70 K/ps, with springs to keep hot anions from pairing. r²SCAN then aged each by keeping whichever of over 100 local disturbances lowered it, and r²SCAN+rVV10 relaxed it to zero stress. Plain r²SCAN then relaxed its atoms once more. Each site is a random hollow of a cell. The film only relaxes about the defect, and isn't melted or annealed with it. The search can move the defect by a bond or more, and to another place at each charge. Our plane-wave PAW DFT code relaxed each charge at fixed volume and spin, first in r²SCAN (500 eV) from distorted starts and from the neighbouring charges' structures, and then in HSE06 (450 eV) from the best of those, at Γ. Spin–orbit coupling and zero-point motion are left out. Charged cells have Kumagai and Oba's correction, and vertical levels that of Gake et al., both in our own code, with the film's dielectric constants from perturbation theory in r²SCAN, at Γ in one to three of its cells.", "known_error": "In our tests, mostly on vacancies, H and main-group guests in oxides and nitrides, a site's thermodynamic level in HSE06 moved by 0.05 eV in VASP at the same structures (root mean square), by 0.2 in a cell four times as large, and by 0.2 with 60% more starts, which moved a mean of six sites by 0.1. Most hardly moved, and a few by 1 eV or more. Those starts moved HSE06's vertical levels by 0.4 eV, and formation energies in both HSE06 and r²SCAN by 0.2, apart from two sites in Si₃N₄. Where we compared them, HSE06's gaps of such cells lay from about 1.5 eV under measured ones (SiO₂ and AlN) to about 1 over (Nb₂O₅), so whether a level near an edge is in a real film's gap isn't settled.", "check_against_measurements": "We found no measured level of an identified defect in an amorphous nitride. In HSE06, eleven vertical levels in amorphous oxides were 0.9 eV from measured absorption, photoemission and detrapping energies (root mean square), which misses our bar of 0.6, though an absorption also has the attraction that these leave out. The error in a change was 1.2 eV, against 2.1 for predicting none. HSE06's thermodynamic levels in two silicate glasses failed against redox potentials in melts: under 80% of pairs were in order, and changes were worse than predicting none. A melt compensates each charge and these cells don't, and the errors follow the defect's charge, by about 1 eV for each unit.", "definitions": "A level is the Fermi level at which two relaxed charges are equal in energy, whatever barrier lies between them. A vertical level keeps the atoms of its first charge, and has no attraction between electron and hole. Each method's edges are its own highest filled and lowest empty levels of the same cell with nothing added. They can be tail states, and they and the film's own traps can lie on the miscoordinated atoms that a fast quench leaves. U is the level at which a charge gains an electron less that at which it loses one. It is given only at sites where every carrier is on or beside the defect, so its mean needn't be the difference of the mean levels. A carrier counts as spread if under about half of it lies in a sphere of 15 atoms' volume. So small a cell can't hold a shallow, hydrogen-like state. A state with no unpaired electron is spin-restricted. Each method has its own state of each charge, which is the lowest that it found, except that one with a spread carrier has to be 0.7 eV lower to count, and one with a carrier trapped elsewhere 0.5 eV. Charges that weren't tried can be lower, as the film itself can trap further carriers. A bond is any contact within 0.45 Å of the covalent radii's sum that no third atom bridges at over 80°. Formation energies have the Fermi level at the method's own valence edge, and exchange atoms with N₂ molecules. They leave out what the glass itself gained, where undoing the defect shows a gain. An atom's spin or share is that in its Voronoi cell.", "charges_tried": ["+1", "0", "−1", "−2", "−3"], "site": "4 of 6", "place_angstrom": [0.05, 7.59, 4.58], "the_host_cells_atoms_by_number_of_bonds_in_r2scan": {"Hf": {"5": 7, "6": 10, "7": 2, "9": 1}, "N": {"3": 12, "4": 8}, "O": {"2": 21, "3": 29}, "Si": {"4": 19, "5": 1}}, "structure_before_relaxing_made_from_the_r2scan_host": {"lattice_angstrom": [[10.876, -0.064, -0.208], [-0.064, 11.077, -0.252], [-0.207, -0.256, 11.695]], "positions_angstrom": {"Hf1": [4.78, 10.76, 4.33], "Hf2": [4.6, 4.97, 7.13], "Hf3": [8.33, 6.34, 6.22], "Hf4": [5.16, 3.08, 9.85], "Hf5": [0.09, 10.51, 6.63], "Hf6": [8.18, 7.62, 2.85], "Hf7": [7.34, 10.61, 2.22], "Hf8": [6.65, -0.38, 10.93], "Hf9": [1.3, 1.28, 0.93], "Hf10": [2.22, 3.99, 10.44], "Hf11": [4.92, 8.63, 1.07], "Hf12": [3.78, 6.69, 9.64], "Hf13": [10.32, 2.46, 8.62], "Hf14": [0.69, 7.73, 10.58], "Hf15": [10.52, 0.1, 3.29], "Hf16": [7.01, 2.77, 0.82], "Hf17": [1.5, 6.82, 6.31], "Hf18": [8.03, 11.08, 7.68], "Hf19": [4.77, 5.28, 1.6], "Hf20": [4.99, 7.99, 6.64], "N21": [1.23, 8.74, 6.93], "N22": [5.94, 4.15, 11.49], "N23": [5.22, 6.91, -0.14], "N24": [10.38, 5.94, 6.03], "N25": [1.42, 2.44, 9.31], "N26": [2.34, 0.2, 10.92], "N27": [2.92, 3.88, 3.04], "N28": [2.6, 6.42, 4.58], "N29": [2.5, 8.68, 9.62], "N30": [9.64, 3.83, 10.02], "N31": [3.97, 4.68, 9.17], "N32": [8.99, 10.16, 6.06], "N33": [3.35, 6.75, 7.4], "N34": [7.63, 6.15, 10.36], "N35": [4.21, 8.77, 4.86], "N36": [0.73, 7.76, 0.91], "N37": [2.93, 9.2, 0.6], "N38": [7.1, 5.98, 1.68], "N39": [9.95, 5.52, 0.33], "N40": [0.99, 3.45, 0.55], "O41": [4.41, 1.54, 3.95], "O42": [8.0, 5.79, 4.16], "O43": [3.06, 1.56, 1.74], "O44": [8.05, 7.36, 7.91], "O45": [10.43, 0.84, 11.08], "O46": [8.97, 2.98, 0.71], "O47": [1.92, 6.05, 10.22], "O48": [5.91, 6.26, 6.28], "O49": [10.16, 6.56, 9.58], "O50": [6.83, 10.48, 4.31], "O51": [2.95, 5.06, 0.72], "O52": [0.26, 1.72, 2.59], "O53": [1.83, -0.13, 8.32], "O54": [3.73, 4.13, 5.65], "O55": [3.91, 1.2, 8.81], "O56": [4.19, 7.27, 2.45], "O57": [6.6, 0.81, 1.16], "O58": [8.64, 1.17, 3.49], "O59": [5.48, 5.11, 3.51], "O60": [5.2, 10.19, 2.43], "O61": [0.64, 0.15, 5.17], "O62": [4.99, 0.52, 6.43], "O63": [2.11, 8.69, 3.16], "O64": [3.95, 9.69, 7.68], "O65": [9.67, 3.47, 4.57], "O66": [7.55, 3.47, 2.97], "O67": [4.72, 9.78, 11.01], "O68": [9.97, 7.06, 2.67], "O69": [0.77, 10.41, 1.72], "O70": [10.16, 0.51, 8.09], "O71": [6.14, -0.03, 8.81], "O72": [5.58, 7.3, 8.75], "O73": [7.81, 8.03, 4.84], "O74": [7.32, 2.53, 5.41], "O75": [7.0, 8.71, 1.55], "O76": [5.14, 3.16, 1.84], "O77": [10.6, 3.35, 6.96], "O78": [6.58, 9.43, 6.66], "O79": [10.43, 9.32, 10.37], "O80": [1.26, 4.31, 5.27], "O81": [3.6, 2.69, 10.92], "O82": [8.03, 4.54, 6.93], "O83": [9.02, 9.62, 2.91], "O84": [6.49, 1.7, 10.66], "O85": [7.12, 8.82, 10.09], "O86": [5.87, 3.34, 7.69], "O87": [8.47, -0.17, 9.84], "O88": [0.91, 5.44, 2.44], "O89": [8.6, 10.68, 0.28], "O90": [8.11, 2.01, 7.83], "Si91": [10.18, 3.81, 0.02], "Si92": [-0.07, 6.49, 1.67], "Si93": [9.51, 10.56, 10.77], "Si94": [2.67, 4.69, 4.55], "Si95": [1.86, 4.35, 1.74], "Si96": [8.36, 2.63, 4.15], "Si97": [4.78, 0.11, 7.95], "Si98": [7.03, 5.05, 3.13], "Si99": [7.62, 9.53, 5.4], "Si100": [3.04, 9.82, 10.88], "Si101": [2.33, 9.36, 8.07], "Si102": [9.25, 5.5, 10.38], "Si103": [1.62, 9.0, 1.64], "Si104": [3.32, 7.76, 3.81], "Si105": [7.16, 7.45, 9.27], "Si106": [10.62, 4.28, 5.64], "Si107": [7.31, 3.11, 6.94], "Si108": [6.72, 6.01, -0.08], "Si109": [2.34, 1.04, 9.47], "Si110": [3.94, 2.45, 2.72], "N111": [0.05, 7.59, 4.58]}}, "gap_in_hse06_ev": 4.31, "gap_in_r2scan_ev": 3.32, "levels": [{"charges": "+1/0", "above_valence_edge_in_hse06_ev": 2.0, "below_conduction_edge_in_hse06_ev": 2.31, "above_valence_edge_in_r2scan_ev": 1.27}, {"charges": "0/−1", "above_valence_edge_in_hse06_ev": 2.64, "below_conduction_edge_in_hse06_ev": 1.67, "above_valence_edge_in_r2scan_ev": 1.86}, {"charges": "−1/−2", "above_valence_edge_in_hse06_ev": 3.17, "below_conduction_edge_in_hse06_ev": 1.14, "above_valence_edge_in_r2scan_ev": 2.29}, {"charges": "−2/−3", "above_valence_edge_in_hse06_ev": 2.51, "below_conduction_edge_in_hse06_ev": 1.8, "above_valence_edge_in_r2scan_ev": 1.88}, {"charges": "−1/−3", "above_valence_edge_in_hse06_ev": 2.84, "below_conduction_edge_in_hse06_ev": 1.47, "above_valence_edge_in_r2scan_ev": 2.09}], "vertical_levels": [{"from_charge": "+1", "to_charge": "0", "above_valence_edge_in_hse06_ev": 3.34, "below_conduction_edge_in_hse06_ev": 0.97}, {"from_charge": "0", "to_charge": "+1", "above_valence_edge_in_hse06_ev": 0.6, "below_conduction_edge_in_hse06_ev": 3.71}, {"from_charge": "0", "to_charge": "−1", "above_valence_edge_in_hse06_ev": 4.21, "below_conduction_edge_in_hse06_ev": 0.1}, {"from_charge": "−1", "to_charge": "0", "above_valence_edge_in_hse06_ev": 0.75, "below_conduction_edge_in_hse06_ev": 3.56}, {"from_charge": "−2", "to_charge": "−1", "above_valence_edge_in_hse06_ev": 0.28, "below_conduction_edge_in_hse06_ev": 4.03}, {"from_charge": "−2", "to_charge": "−3", "above_valence_edge_in_hse06_ev": 3.6, "below_conduction_edge_in_hse06_ev": 0.71}, {"from_charge": "−3", "to_charge": "−2", "above_valence_edge_in_hse06_ev": 1.37, "below_conduction_edge_in_hse06_ev": 2.94}], "u_by_charge_in_hse06_ev": {"0": 0.63, "−1": 0.53, "−2": -0.66}, "states_in_hse06": [{"charge": "+1", "unpaired_electrons": 0, "carriers": "on or beside the defect", "lowest_of_the_charges_tried_at_fermi_levels": "below 2.00 eV", "formation_energy_in_hse06_ev": -0.19, "formation_energy_in_r2scan_ev": 0.45, "correction_included_in_hse06_ev": 0.22, "bonds_of_the_added_N": "N at 1.23, Hf at 2.29, Hf at 2.32 Å", "N_atoms_that_moved_over_1.2_angstrom_and_may_have_moved_the_defect": 1, "new_bonds_between_anions": ["N24–N111 at 1.23 Å"], "other_minima": [{"uncorrected_energy_over_this_in_hse06_ev": 0.27, "unpaired_electrons": 0}, {"uncorrected_energy_over_this_in_hse06_ev": 0.81, "unpaired_electrons": 2}], "unpaired_electrons_tried_in_either_method": [0, 2], "starts": {"HSE06": 3, "r²SCAN": 22}, "largest_force_ev_per_angstrom": 0.027, "relaxed_positions_of_atoms_that_moved_over_0.15_angstrom": {"Hf3": [7.97, 6.36, 6.21], "Hf13": [10.36, 2.32, 8.79], "Hf17": [1.66, 6.96, 6.38], "N24": [10.95, 5.42, 6.06], "N27": [3.04, 3.97, 2.98], "O45": [10.42, 0.93, 10.92], "O52": [0.11, 1.68, 2.46], "O54": [3.56, 4.15, 5.77], "O65": [9.62, 3.24, 4.58], "O77": [10.76, 2.93, 6.93], "O80": [1.23, 3.83, 4.87], "Si106": [10.8, 3.69, 5.56], "N111": [-0.59, 6.51, 6.37]}}, {"charge": "0", "unpaired_electrons": 1, "carriers": "on or beside the defect", "lowest_of_the_charges_tried_at_fermi_levels": "above 2.00 eV and below 2.64 eV", "formation_energy_in_hse06_ev": 1.81, "formation_energy_in_r2scan_ev": 1.72, "bonds_of_the_added_N": "N at 1.33, Hf at 2.14, Hf at 2.22 Å", "N_atoms_that_moved_over_1.2_angstrom_and_may_have_moved_the_defect": 1, "new_bonds_between_anions": ["N24–N111 at 1.33 Å"], "atoms_with_most_spin": [{"atom": "N111", "spin": 0.53}, {"atom": "N24", "spin": 0.34, "from_the_added_atom_angstrom": 1.3, "bonds": "N at 1.33, Si at 1.73, Hf at 2.07 Å"}], "unpaired_electrons_tried_in_either_method": [1, 3], "starts": {"HSE06": 1, "r²SCAN": 24}, "largest_force_ev_per_angstrom": 0.031, "relaxed_positions_of_atoms_that_moved_over_0.15_angstrom": {"Hf3": [8.14, 6.39, 6.24], "N24": [11.01, 5.39, 6.08], "N27": [3.06, 3.97, 2.94], "O77": [10.75, 2.82, 6.79], "O80": [1.31, 3.75, 4.85], "Si106": [10.85, 3.77, 5.51], "N111": [-0.6, 6.56, 6.36]}}, {"charge": "−1", "unpaired_electrons": 0, "carriers": "on or beside the defect", "lowest_of_the_charges_tried_at_fermi_levels": "above 2.64 eV and below 2.84 eV", "formation_energy_in_hse06_ev": 4.45, "formation_energy_in_r2scan_ev": 3.59, "correction_included_in_hse06_ev": 0.09, "bonds_of_the_added_N": "N at 1.54, Hf at 1.99, Hf at 2.05 Å", "N_atoms_that_moved_over_1.2_angstrom_and_may_have_moved_the_defect": 1, "new_bonds_between_anions": ["N21–N111 at 1.54 Å"], "other_minima": [{"uncorrected_energy_over_this_in_hse06_ev": 0.24, "unpaired_electrons": 0}], "unpaired_electrons_tried_in_either_method": [0, 2], "starts": {"HSE06": 3, "r²SCAN": 21}, "largest_force_ev_per_angstrom": 0.039, "relaxed_positions_of_atoms_that_moved_over_0.15_angstrom": {"N21": [1.11, 8.55, 7.48], "N29": [2.57, 8.68, 9.77], "N37": [3.02, 9.32, 0.74], "O61": [0.56, 0.35, 5.21], "Si101": [2.38, 9.38, 8.24], "N111": [1.0, 8.73, 5.96]}}, {"charge": "−2", "unpaired_electrons": 1, "carriers": "on or beside the defect", "formation_energy_in_hse06_ev": 7.61, "formation_energy_in_r2scan_ev": 5.88, "correction_included_in_hse06_ev": 0.37, "bonds_of_the_added_N": "Hf at 2.05, Hf at 2.25, Hf at 2.30 Å", "N_atoms_that_moved_over_1.2_angstrom_and_may_have_moved_the_defect": 1, "atoms_with_most_spin": [{"atom": "N111", "spin": 0.83}], "unpaired_electrons_tried_in_either_method": [1], "starts": {"HSE06": 1, "r²SCAN": 16}, "largest_force_ev_per_angstrom": 0.024, "relaxed_positions_of_atoms_that_moved_over_0.15_angstrom": {"Hf3": [8.18, 6.37, 6.23], "Hf9": [1.24, 1.23, 1.07], "Hf15": [10.55, -0.06, 3.54], "Hf17": [0.82, 7.43, 5.48], "N24": [10.22, 6.04, 5.77], "N32": [8.95, 10.4, 5.95], "N33": [3.59, 6.83, 7.48], "O52": [0.2, 1.57, 2.69], "O54": [3.57, 4.2, 5.68], "O61": [0.68, 0.62, 5.36], "O63": [2.31, 8.74, 3.16], "O77": [10.67, 3.6, 6.98], "O80": [1.1, 4.29, 5.01], "N111": [0.05, 9.17, 4.71]}}, {"charge": "−3", "unpaired_electrons": 0, "lowest_of_the_charges_tried_at_fermi_levels": "above 2.84 eV", "formation_energy_in_hse06_ev": 10.12, "formation_energy_in_r2scan_ev": 7.76, "correction_included_in_hse06_ev": 1.01, "bonds_of_the_added_N": "Hf at 1.95, Hf at 2.10, Hf at 2.22 Å", "N_atoms_that_moved_over_1.2_angstrom_and_may_have_moved_the_defect": 1, "unpaired_electrons_tried_in_either_method": [0], "starts": {"HSE06": 2, "r²SCAN": 8}, "largest_force_ev_per_angstrom": 0.017, "relaxed_positions_of_atoms_that_moved_over_0.15_angstrom": {"Hf9": [1.23, 1.2, 1.12], "Hf13": [10.37, 2.53, 8.48], "Hf15": [10.59, -0.15, 3.61], "Hf17": [0.84, 7.54, 5.52], "N21": [1.16, 8.61, 7.23], "N24": [10.2, 6.06, 5.74], "N32": [8.89, 10.36, 6.04], "N33": [3.57, 6.81, 7.49], "O45": [10.44, 0.73, 11.24], "O52": [0.25, 1.51, 2.75], "O54": [3.55, 4.17, 5.68], "O61": [0.5, 0.73, 5.45], "O63": [2.25, 8.62, 3.1], "O77": [10.68, 3.64, 6.96], "O80": [1.09, 4.28, 4.97], "Si106": [10.58, 4.4, 5.54], "N111": [0.12, 9.21, 4.81]}}]}